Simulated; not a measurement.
{"formula": "Ba2Co2P2N", "space_group": "C2/m", "property": "plasma frequency and Fermi velocity", "method": {"name": "r²SCAN", "program": "The DFT code and BoltzTraP2 26.3.1", "known_error": "In our tests on 28 metals, its plasma frequencies missed the measured ones by 13% in the median and were mostly too high, most of all in the magnets Fe and FeSn, at 1.7 and 2.6 times the measured."}, "notes": ["BoltzTraP2 interpolated the bands from 1564 irreducible k-points. The sums over the Fermi surface are at 300 K, without spin–orbit coupling. The plasma frequency is Drude's, unscreened. All electrons are taken to have one mean free path λ, which isn't calculated. Correlations that make electrons heavier are left out.", "These are the figures of the magnetic order that is given, and can change much with that order.", "The remaining notes are on the crystal's structure and ground state.", "r²SCAN can give a metal moments that are too large, or that the real one lacks, and can choose the wrong order.", "r²SCAN puts the magnetic metals Cr, Fe and Co too low in energy beside many of their compounds, so this crystal's energy above the hull may be too high."], "structure": {"cell": {"a": 11.171, "b": 3.903, "c": 7.383, "beta": 122.45}, "sites": [["Ba", "4i", 0.4429, 0, 0.6838], ["Co", "4i", 0.1769, 0, 0.055], ["P", "4i", 0.2048, 0, 0.7778], ["N", "2a", 0, 0, 0]], "relaxed_in": "r²SCAN", "starting_structure": "a calculated one from the Alexandria database"}, "values": {"plasma_frequency_eV": 1.88, "rms_fermi_velocity_1e5_m_per_s": 3.81, "resistivity_times_mean_free_path_1e-16_ohm_m2": 54.6, "lowest_plasma_frequency_eV": 0.82, "highest_plasma_frequency_eV": 2.74, "resistivity_times_mean_free_path_along_best_axis_1e-16_ohm_m2": 25.2, "resistivity_times_mean_free_path_along_worst_axis_1e-16_ohm_m2": 276}, "ground_state": {"method": "r²SCAN", "program": "dft", "energy_above_hull_meV_per_atom": 109, "magnetic_order": "antiferromagnetic"}, "notes_on_the_results": {"notes": ["The plasma frequency is 2.74 eV along b, 1.55 at 10° from a and 0.82 at 10° from the normal to the ab plane, with a root mean square of 1.88. On their own k-mesh, these sums have 0.18 states per eV and atom at the Fermi level.", "The resistivity times λ is 25.2 × 10⁻¹⁶ Ω m² along b, 86.4 at 13° from a and 276 at 13° from the normal to the ab plane, with a harmonic mean of 54.6."]}, "run_times": {"this_property": ["r²SCAN single point with band energies, 9 runs (14 atoms, 400 k-points, spin-polarised): from 28 s (bands at 85 k-points) to 84 s (bands at 614 k-points) on 16 vCPUs (AMD EPYC), summing to 10 min.", "BoltzTraP2, band interpolation and Boltzmann transport, 4 runs (14 atoms, 16 bands): from 3 s (85 irreducible k-points) to 12 s (1,564 irreducible k-points) on 4 vCPUs (AMD EPYC), summing to 23 s.", "Together these used 2.7 vCPU-hours."]}}